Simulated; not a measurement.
{"material": "amorphous SiO₂/largely crystalline HfO₂ with an oxide layer of 75% Sn and 25% Y", "family": "dipole layers between amorphous silica and largely crystalline hafnia", "design": {"dopant": "Sn", "codopant": "Y", "share": 25}, "added_cations_1e14_per_cm2": {"Sn": 5.44, "Y": 1.81}, "method": "Learned potentials made this structure. NEP89 quenched the two films, and PET-MAD relaxed them, and then, with every mass set to 25 u, melted the middle of the stack at 5000 K, held it at 3200 K for 4.5 ps, cooled it to 1400 K in 9 ps and then to 100 K, and relaxed it. r²SCAN at 500 eV (PAW, Γ point, dipole correction) then relaxed it for up to 12 steps, towards 0.12 eV/Å. Atoms tagged 0 stayed where the potentials put them, and those tagged 2 moved as one body. The undoped stacks' and crystalline oxides' values were calculated beforehand in the DFT code, with the same PAW files. A threshold shift is the vacuum step of a blank, which is the same stack with a layer of HfO₂, less this stack's.", "check_against_measurements": "This method missed its check: for six elements, differences between mean shifts were 0.32 V off, where 0.25 was allowed and predicting no change gives 0.44. That supports a large change's direction, and not its size. The other quantities are unchecked. No measured shift was compared for Sn. Measured with Y alone, in other stacks: −0.14 V for 0.1 nm of its oxide, and −0.22 V for 0.7 nm (Zheng et al., IEEE Transactions on Electron Devices, 2022).", "limits": "There is no silicon channel, gate metal or fixed charge, and the layer was put at the interface by hand. The potentials have no explicit long-range electrostatics. PET-MAD's energies favour large dipoles more than r²SCAN's do, so it probably exaggerates differences between layers. The slab's free faces can set its gap. The melt's height is fixed by an assumed volume for each oxide, which the added thickness mostly repeats.", "note": "This is one small glass. Its step scatters from glass to glass by 0.6 to 1.2 V, depending on the layer, so only the mean of many is a prediction. A state's shares are as the DFT code divides it among the atoms, and another division would give other shares.", "zero_of_the_shifts": "The blank only adds HfO₂ to HfO₂, which should shift nothing, yet its vacuum step lies 0.26 ± 0.05 V from that of the stack with no layer, for an unknown cause. So the zero of these shifts is unsure by about that much, and those from the blank were mostly more negative than the measured ones. This layer's mean shift is negative from the blank and positive from the stack with no layer, so the calculation doesn't show which way it moves a threshold.", "threshold_shift_of_all_cells_V": {"mean": -0.056, "standard_error": 0.067, "cells": 123, "mean_from_the_stack_with_no_layer": 0.187}, "r2SCAN": {"vacuum_step_hafnia_less_silica_eV": -1.873, "slab_gap_eV": 3.095, "highest_filled_state_shares": {"O": 0.96, "Si": 0.03, "Hf": 0.0, "Sn": 0.01, "Y": 0.01}, "lowest_empty_state_shares": {"O": 0.57, "Si": 0.01, "Hf": 0.07, "Sn": 0.34, "Y": 0.01}, "threshold_shift_V": 0.907, "largest_force_left_eV_per_angstrom": 0.112, "dopants": {"Sn": {"effective_coordination_number": 5.27, "oxygen_bond_angstrom": 2.045, "share_of_its_oxygens_on_Si": 0.2, "share_of_its_oxygens_on_Hf": 0.64}, "Y": {"effective_coordination_number": 3.99, "oxygen_bond_angstrom": 2.199, "share_of_its_oxygens_on_Si": 0.57, "share_of_its_oxygens_on_Hf": 0.29}}, "Si_O_Si_bridges": 43, "oxygens_on_one_Si": 10, "O_O_bonds": 0}, "HSE06_on_that_structure": {"vacuum_step_hafnia_less_silica_eV": -1.965, "slab_gap_eV": 4.203}, "structure_from_the_learned_potentials": {"cell_angstrom": [10.5, 10.5, 29.0], "elements": "O Si Si Si O O O Si O O O O O O O Si O O Si Si O O Si O O Si O O Si O Si O Si O Si O O O Si O O O O O Si Si O O O Si O O O O Si O O Si O O O O O Si O Si O Si Si Si O O O O Hf O O O Hf Hf O Hf O Hf Hf O O Hf O O O O Hf O O O O Hf Hf O O O Hf O O Hf O O O O Hf O Hf Hf O O Hf Hf Hf O O O O O O O O O Hf O O Hf Hf Hf Hf O O O O Hf O O O O O O Sn O Sn Y Sn Sn O O O O O O O O O O O Sn Sn O Y", "tags": "00010101100101010011101101110001011110000001000010010101011110101100010112121211111222221212111212222222112122211212121121221211112122121122211111111111111111111111111", "positions_angstrom": [[7.743, 0.365, 5.521], [9.655, 6.299, 8.14], [7.18, 1.645, 6.396], [10.038, 6.597, 10.944], [1.966, 5.513, 5.724], [2.858, 3.804, 9.756], [10.245, 7.582, 7.355], [1.618, 8.968, 10.184], [2.297, 1.585, 10.918], [6.762, 8.245, 5.327], [7.498, 1.3, 7.974], [0.568, 10.184, 10.536], [8.402, 5.485, 7.49], [5.272, 9.694, 11.932], [0.429, 5.288, 8.062], [7.91, 9.675, 14.082], [3.124, 0.401, 6.748], [3.268, 7.054, 7.486], [2.074, 4.292, 13.433], [3.346, 2.828, 11.005], [6.249, 5.218, 11.447], [9.973, 4.476, 5.77], [5.626, 6.597, 11.008], [4.552, 7.154, 12.103], [5.882, 6.712, 7.314], [8.918, 6.851, 13.837], [6.751, 7.789, 10.924], [7.21, 10.211, 10.088], [1.796, 0.036, 7.618], [5.55, 1.588, 6.197], [4.544, 6.226, 8.072], [0.845, 7.54, 10.536], [3.195, 3.532, 8.164], [9.146, 6.729, 9.598], [9.996, 3.506, 11.868], [9.722, 3.686, 15.944], [10.137, 6.129, 14.506], [1.057, 1.199, 8.512], [6.973, 10.341, 8.523], [4.412, 6.795, 5.188], [4.245, 4.676, 7.69], [9.366, 8.758, 5.336], [4.045, 2.17, 8.273], [4.887, 2.413, 11.008], [7.913, 9.271, 5.916], [8.308, 4.665, 6.092], [7.144, 5.593, 5.289], [2.264, 9.379, 8.663], [1.119, 2.383, 18.262], [2.872, 6.86, 5.908], [5.365, 10.351, 8.165], [4.778, 6.499, 9.626], [7.734, 9.245, 7.565], [2.865, 9.015, 11.198], [6.051, 6.814, 5.702], [10.286, 2.317, 10.746], [7.751, 3.126, 6.066], [6.755, 9.34, 11.368], [1.692, 6.846, 16.014], [3.531, 8.716, 13.813], [2.216, 5.905, 13.283], [1.903, 3.441, 7.152], [9.256, 7.135, 12.272], [0.908, 4.65, 6.629], [3.222, 3.582, 12.497], [4.022, 8.685, 12.256], [0.64, 10.018, 6.647], [0.274, 8.526, 6.156], [4.538, 0.976, 7.315], [0.892, 1.252, 10.167], [1.712, 7.989, 5.518], [7.886, 9.754, 12.478], [3.235, 5.752, 18.167], [2.229, 5.839, 21.991], [10.045, 2.212, 19.659], [10.202, 2.344, 21.785], [6.621, 0.764, 16.506], [2.23, 9.34, 21.994], [4.752, 2.464, 19.775], [7.316, 0.677, 18.486], [8.491, 5.917, 18.149], [10.001, 5.873, 19.639], [6.003, 5.846, 18.11], [3.696, 9.338, 23.391], [6.36, 0.595, 22.29], [7.475, 2.346, 21.992], [4.947, 5.844, 21.807], [6.36, 7.593, 22.29], [8.951, 4.075, 19.872], [4.99, 0.592, 23.764], [3.614, 4.09, 20.027], [7.806, 4.095, 23.808], [4.412, 9.555, 19.723], [0.802, 0.496, 20.117], [8.576, 3.178, 12.668], [7.472, 9.345, 21.995], [4.66, 5.616, 14.968], [3.695, 2.338, 23.392], [8.952, 2.344, 23.372], [10.244, 7.594, 23.739], [7.804, 0.596, 23.807], [10.201, 5.843, 21.784], [3.694, 5.838, 23.389], [4.947, 9.344, 21.808], [3.532, 0.933, 19.503], [9.944, 9.505, 16.294], [2.547, 7.588, 23.808], [8.556, 2.297, 18.141], [2.548, 4.089, 23.807], [4.991, 7.59, 23.765], [1.116, 0.589, 22.272], [8.848, 7.724, 19.838], [7.292, 7.579, 18.516], [1.115, 4.088, 22.27], [5.85, 9.414, 18.269], [2.547, 0.588, 23.812], [7.464, 4.113, 18.493], [8.952, 5.842, 23.372], [2.302, 7.601, 17.918], [3.583, 2.818, 17.554], [10.246, 4.09, 23.74], [6.757, 7.751, 16.511], [10.243, 0.593, 23.74], [4.991, 4.092, 23.766], [0.89, 4.16, 20.169], [4.948, 2.345, 21.809], [6.039, 0.646, 20.156], [0.837, 0.294, 16.47], [4.688, 5.915, 19.68], [0.909, 7.523, 20.061], [2.23, 2.337, 21.994], [5.349, 9.44, 16.201], [1.115, 7.59, 22.27], [8.951, 9.343, 23.372], [10.15, 9.295, 19.646], [7.474, 5.844, 21.993], [8.79, 0.305, 14.883], [6.182, 4.17, 20.136], [7.805, 7.593, 23.806], [6.36, 4.094, 22.29], [10.2, 9.343, 21.785], [3.645, 7.682, 19.652], [8.84, 0.474, 19.854], [0.668, 5.386, 17.923], [2.086, 4.066, 15.07], [10.154, 4.977, 11.152], [3.214, 6.943, 14.692], [2.81, 9.539, 18.294], [0.541, 5.097, 15.874], [6.189, 3.36, 12.335], [5.239, 2.313, 16.264], [2.418, 0.915, 17.605], [0.368, 8.467, 17.756], [6.398, 9.441, 14.532], [5.983, 2.588, 14.424], [4.013, 0.607, 16.276], [3.885, 8.044, 16.438], [0.679, 3.556, 12.983], [7.51, 6.136, 14.178], [6.875, 4.028, 16.388], [6.132, 7.497, 20.152], [6.047, 2.447, 18.25], [8.567, 9.549, 17.762], [6.36, 5.916, 15.833], [2.179, 4.096, 18.582], [8.934, 8.404, 14.567], [8.309, 2.572, 15.008]]}, "structure_after_r2SCAN": {"cell_angstrom": [10.5, 10.5, 29.0], "elements": "O Si Si Si O O O Si O O O O O O O Si O O Si Si O O Si O O Si O O Si O Si O Si O Si O O O Si O O O O O Si Si O O O Si O O O O Si O O Si O O O O O Si O Si O Si Si Si O O O O Hf O O O Hf Hf O Hf O Hf Hf O O Hf O O O O Hf O O O O Hf Hf O O O Hf O O Hf O O O O Hf O Hf Hf O O Hf Hf Hf O O O O O O O O O Hf O O Hf Hf Hf Hf O O O O Hf O O O O O O Sn O Sn Y Sn Sn O O O O O O O O O O O Sn Sn O Y", "tags": "00010101100101010011101101110001011110000001000010010101011110101100010112121211111222221212111212222222112122211212121121221211112122121122211111111111111111111111111", "positions_angstrom": [[7.743, 0.365, 5.521], [9.655, 6.299, 8.14], [7.18, 1.645, 6.396], [10.224, 6.583, 10.874], [1.966, 5.513, 5.724], [2.909, 3.788, 9.766], [10.245, 7.582, 7.355], [1.727, 8.967, 10.181], [2.49, 1.5, 10.833], [6.762, 8.245, 5.327], [7.498, 1.3, 7.974], [0.696, 10.173, 10.602], [8.402, 5.485, 7.49], [5.442, 9.703, 11.899], [0.429, 5.288, 8.062], [8.246, 9.67, 13.92], [3.124, 0.401, 6.748], [3.268, 7.054, 7.486], [2.358, 4.18, 13.335], [3.534, 2.748, 10.899], [6.35, 5.209, 11.371], [9.973, 4.476, 5.77], [5.726, 6.591, 10.957], [4.718, 7.18, 12.112], [5.882, 6.712, 7.314], [9.224, 6.84, 13.754], [6.856, 7.776, 10.846], [7.29, 10.235, 10.062], [1.796, 0.036, 7.618], [5.55, 1.588, 6.197], [4.544, 6.226, 8.072], [1.007, 7.518, 10.454], [3.195, 3.532, 8.164], [9.219, 6.713, 9.616], [10.234, 3.525, 11.795], [10.015, 3.748, 15.838], [10.506, 6.241, 14.433], [1.057, 1.199, 8.512], [6.973, 10.341, 8.523], [4.412, 6.795, 5.188], [4.245, 4.676, 7.69], [9.366, 8.758, 5.336], [4.045, 2.17, 8.273], [5.084, 2.383, 10.819], [7.913, 9.271, 5.916], [8.308, 4.665, 6.092], [7.144, 5.593, 5.289], [2.264, 9.379, 8.663], [1.595, 2.335, 18.002], [2.872, 6.86, 5.908], [5.365, 10.351, 8.165], [4.797, 6.509, 9.628], [7.734, 9.245, 7.565], [3.026, 9.008, 11.13], [6.051, 6.814, 5.702], [10.476, 2.321, 10.712], [7.751, 3.126, 6.066], [6.911, 9.315, 11.319], [2.152, 6.75, 15.824], [3.642, 8.727, 13.735], [2.512, 5.782, 13.151], [1.903, 3.441, 7.152], [9.485, 7.141, 12.195], [0.908, 4.65, 6.629], [3.474, 3.426, 12.422], [4.172, 8.726, 12.201], [0.64, 10.018, 6.647], [0.274, 8.526, 6.156], [4.538, 0.976, 7.315], [1.034, 1.218, 10.162], [1.712, 7.989, 5.518], [8.139, 9.72, 12.319], [3.736, 5.67, 17.927], [2.762, 5.762, 21.717], [10.536, 2.15, 19.39], [10.735, 2.267, 21.51], [7.068, 0.683, 16.292], [2.763, 9.263, 21.72], [5.247, 2.394, 19.513], [7.8, 0.594, 18.243], [8.976, 5.852, 17.906], [10.486, 5.81, 19.391], [6.484, 5.755, 17.837], [4.229, 9.261, 23.117], [6.893, 0.518, 22.015], [8.008, 2.27, 21.718], [5.481, 5.768, 21.533], [6.893, 7.516, 22.016], [9.464, 4.002, 19.597], [5.524, 0.515, 23.49], [4.117, 4.016, 19.78], [8.339, 4.018, 23.534], [4.884, 9.476, 19.485], [1.331, 0.42, 19.819], [8.813, 3.223, 12.574], [8.006, 9.268, 21.72], [5.039, 5.508, 14.714], [4.229, 2.261, 23.117], [9.486, 2.267, 23.098], [10.778, 7.517, 23.465], [8.337, 0.519, 23.533], [10.734, 5.766, 21.51], [4.228, 5.762, 23.115], [5.48, 9.267, 21.534], [4.027, 0.855, 19.242], [10.386, 9.459, 16.034], [3.081, 7.511, 23.533], [9.034, 2.207, 17.904], [3.081, 4.012, 23.533], [5.524, 7.513, 23.49], [1.649, 0.512, 21.998], [9.366, 7.666, 19.582], [7.806, 7.523, 18.255], [1.649, 4.012, 21.995], [6.324, 9.33, 18.062], [3.08, 0.511, 23.538], [7.974, 4.027, 18.207], [9.486, 5.766, 23.098], [2.74, 7.495, 17.713], [4.071, 2.745, 17.335], [10.779, 4.013, 23.466], [7.182, 7.672, 16.284], [10.776, 0.516, 23.466], [5.524, 4.015, 23.491], [1.406, 4.079, 19.911], [5.482, 2.268, 21.534], [6.539, 0.583, 19.904], [1.257, 0.263, 16.272], [5.195, 5.834, 19.424], [1.441, 7.448, 19.768], [2.763, 2.26, 21.719], [5.749, 9.339, 16.035], [1.648, 7.513, 21.995], [9.484, 9.266, 23.098], [10.654, 9.237, 19.366], [8.008, 5.767, 21.718], [9.18, 0.299, 14.651], [6.706, 4.088, 19.865], [8.339, 7.516, 23.532], [6.893, 4.017, 22.016], [10.734, 9.266, 21.51], [4.164, 7.597, 19.41], [9.354, 0.397, 19.599], [1.171, 5.364, 17.728], [2.395, 3.949, 14.964], [10.408, 4.981, 11.085], [3.61, 6.852, 14.456], [3.268, 9.438, 18.065], [0.896, 5.088, 15.706], [6.408, 3.3, 12.153], [5.682, 2.21, 16.044], [2.864, 0.825, 17.403], [0.817, 8.399, 17.472], [6.729, 9.401, 14.351], [6.358, 2.46, 14.197], [4.442, 0.52, 16.089], [4.353, 7.903, 16.222], [0.91, 3.525, 12.919], [7.869, 6.04, 14.057], [7.254, 3.928, 16.139], [6.666, 7.381, 19.889], [6.53, 2.369, 17.997], [9.023, 9.465, 17.513], [6.69, 5.829, 15.666], [2.683, 4.024, 18.319], [9.228, 8.399, 14.424], [8.698, 2.567, 14.778]]}, "run_times": ["melt and quench of 2 cells with the learned potential PET-MAD, 64 runs (167 atoms): 2,192 to 5,399 s each on 4 vCPUs (AMD EPYC, Intel Xeon).", "r²SCAN relaxation, 127 runs (167 atoms): 117 to 1,279 s each on 16 vCPUs (AMD EPYC, Intel Xeon).", "HSE06 single point, 4 runs (167 atoms): 496 to 995 s each on 16 vCPUs (AMD EPYC, Intel Xeon)."]}